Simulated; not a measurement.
{"formula": "LiOsWO6", "space_group": "P4_2nm", "property": "orbital make-up of the electronic states", "method": {"name": "r²SCAN, with Löwdin's projections of the states", "program": "our DFT code", "known_error": "In our tests on 61 crystals, our DFT code and VASP agreed within 0.05 eV on a centre and 1 point on a share nine times in ten, but another choice of orbitals often changes a share by 10 to 60% of itself, and typically moves a centre by 0.1 eV, or by 0.3 for an early metal's d and 0.7 for a metal's p."}, "notes": ["Our DFT code projects the states on free atoms' orbitals, made orthogonal by Löwdin's method, and our own script averages over energy, so counts and shares are approximate.", "A shell's centre is the mean energy of the middle 80% of its filled states, over all its element's atoms, and its marks are the means around their 10% and 90% points. Its count includes its share of the bonds, so a formally empty shell has one too.", "What a shell has below the lowest energy that is counted, as in the 2s bands of N, O and F, is left out, so its count can be short.", "Energies are from the valence-band top, and states are counted down to −12 eV. A shell may have gaps between its marks, so its centre is a mean and needn't be a level. Weight in a distant band can pull a mark far out, and the centre too.", "The shares of the highest filled and the lowest empty state are means over any states that are degenerate with them. Those within 0.3 eV can differ, since a flatter band nearby can outweigh that state.", "The rest of the states lies in shells that aren't named, such as most elements' outer s, or in no orbital, as between the atoms. Most metals' empty p shells aren't projected on, so their neighbours' counts and shares take in part of that weight.", "These states are calculated without spin–orbit coupling, which would split Os 5d and W 5d.", "The remaining notes are on the crystal's structure and ground state.", "The magnetic orders were compared without spin–orbit coupling, which is strong on Os, and can change which is lowest.", "r²SCAN can choose the wrong magnetic order, or give one to a crystal that really has none."], "caution": "The crystal's structure or ground state is in some doubt; see the notes after the results.", "structure": {"cell": {"a": 4.692, "c": 8.881}, "sites": [["Li", "2a", 0, 0, 0], ["Os", "2a", 0, 0, 0.3262], ["W", "2a", 0, 0, 0.6696], ["O", "4c", 0.1832, 0.1832, 0.498], ["O", "4c", 0.2097, 0.2097, 0.1772], ["O", "4c", 0.208, 0.208, 0.8133]], "relaxed_in": "r²SCAN", "starting_structure": "a calculated one from the Alexandria database"}, "values": {"filled_shells": {"Os 5d": {"electrons_per_atom": 5.2, "centre_eV": -4.56, "lower_mark_eV": -7.6, "upper_mark_eV": -0.3}, "W 5d": {"electrons_per_atom": 3.1, "centre_eV": -5.52, "lower_mark_eV": -7.7, "upper_mark_eV": -2.0}, "O 2p": {"electrons_per_atom": 4.9, "centre_eV": -4.1, "lower_mark_eV": -7.1, "upper_mark_eV": -1.8}}, "shares_within_0.3_eV_of_the_valence_band_top_percent": {"O 2p": 49, "Os 5d": 44, "W 5d": 5, "the rest": 2}, "shares_within_0.3_eV_of_the_conduction_band_bottom_percent": {"Os 5d": 49, "O 2p": 28, "W 5d": 21, "the rest": 2}, "shares_of_the_highest_filled_state_percent": {"O 2p": 52, "Os 5d": 42, "W 5d": 4, "the rest": 1}, "shares_of_the_lowest_empty_state_percent": {"Os 5d": 48, "O 2p": 26, "W 5d": 24, "the rest": 2}}, "ground_state": {"method": "r²SCAN", "program": "our DFT code", "energy_above_hull_meV_per_atom": 38, "magnetic_order": "antiferromagnetic"}, "notes_on_the_results": {"notes": ["The remaining notes are on the crystal's structure and ground state.", "Without a U, the gap in r²SCAN of a compound with moments on an open d shell can be several times too narrow."]}, "run_times": {"this_property": ["Our DFT code, r²SCAN single point with density of states (36 atoms, 5×5×5 k-mesh, 9×9×9 k-mesh for the density of states, spin-polarised): 1.8 min on 16 vCPUs (Intel Xeon)."]}}